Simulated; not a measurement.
{"formula": "La6Ge3S14", "space_group": "P3", "property": "refractive index and optical absorption", "method": {"name": "r²SCAN by independent particles, moved to HSE06's gap, without excitons, local fields, phonons or spin–orbit coupling", "program": "dft", "known_error": "In our tests on 54 crystals with direct gaps over 1.2 eV, it missed the refractive index measured below the gap by 3% on average, while Abbe numbers were about a quarter too high, and absorption near the edge was often only half the measured."}, "notes": ["r²SCAN misplaces the f levels of La, so the transitions from or to them are unreliable.", "The onsets share the error of HSE06's gap. In our tests on 150 semiconductors to which it gave 1 to 4 eV, HSE06 missed the measured gap by 0.3 eV on average, and was up to about 1 eV too narrow in ionic ones.", "Coordinates of k are in the reciprocal axes of the conventional cell.", "The remaining notes are on the crystal's structure and ground state.", "The gap in r²SCAN is typically 20 to 30% too narrow, by our tests."], "values": {"refractive_index_at_long_wavelengths": 2.63, "electronic_permittivity": 6.92, "refractive_index_at_589_nm": 2.87, "refractive_index_at_589_nm_by_polarisation": {"across c": 2.88, "along c": 2.86}, "birefringence_at_long_wavelengths": 0.004, "birefringence_at_589_nm": 0.018, "abbe_number": null, "onset_of_direct_absorption_at_1_per_μm_eV": 2.23, "onset_above_band_gap_eV": 0.31, "onset_of_direct_absorption_at_10_per_μm_eV": 3.06, "direct_absorption_at_589_nm_per_μm": 0, "efficiency_of_an_ideal_solar_cell_0.5_μm_thick_by_direct_absorption_percent": 13.7}, "structure": {"cell": {"a": 10.438, "c": 5.851}, "sites": [["La", "3d", 0.0226, 0.4564, 0], ["La", "3d", 0.3071, 0.2085, 0.5097], ["Ge", "1a", 0, 0, 0.0945], ["Ge", "1b", "1/3", "2/3", 0.5842], ["Ge", "1c", "2/3", "1/3", 0.2505], ["S", "1a", 0, 0, 0.7214], ["S", "1b", "1/3", "2/3", 0.212], ["S", "3d", 0.0772, 0.2235, 0.2429], ["S", "3d", 0.1879, 0.7442, 0.7357], ["S", "3d", 0.4109, 0.2463, 0.996], ["S", "3d", 0.5046, 0.0837, 0.4834]], "relaxed_in": "r²SCAN", "starting_structure": "a calculated one from the Alexandria database"}, "ground_state": {"method": "r²SCAN", "program": "dft", "energy_above_hull_meV_per_atom": 4, "magnetic_order": "none"}, "notes_on_the_results": {"notes": ["Every transition is moved up by 0.50 eV, which makes the least direct gap 2.20 eV, as in HSE06. The band gap in HSE06 is 1.93 eV, and without phonons nothing is absorbed between the two.", "The transition across r²SCAN's least direct gap, at a point near k = (0.32, 0.31, 0.49), is weak: its Kane energy 2|p|²/m is 0.05 eV, as a mean over polarisations (0.07 across c and 0.00 along c). That is summed over the 2 transitions within about 0.03 eV of the lowest. The first transition at that point whose mean Kane energy is 1 eV or more lies 1.61 eV higher.", "The polarisations' onsets lie close together: their spread, from where one reaches 1 per μm to where all do, is 0.05 eV.", "Up to 9 eV, the mean ε₂, smoothed, has peaks of 1.9 at 3.1 eV and 10 at 6.4 eV.", "The mean index rises by 0.2126 from 656 to 486 nm, for an Abbe number of 8.8, which doesn't count, since the crystal absorbs at or near those wavelengths.", "Sunlight (AM1.5G) offers 16.3 mA/cm² above the band gap of 1.93 eV, of which a film 500 nm thick on a mirror, with no reflection at its front, absorbs 9.2 by direct transitions. With only the radiative loss of a perfect absorber with that gap, a film's efficiency would be 13.7%."]}, "run_times": {"this_property": ["HSE06 single point with band energies (23 atoms, 36 k-points, bands at 6 k-points): 81 s on 32 vCPUs (AMD EPYC).", "r²SCAN single point with independent-particle optics, 2 runs (23 atoms, 36 k-points): 73 s (1 k-point for the optics, 112 empty bands) and 21 min (174 empty bands) on 4 vCPUs (AMD EPYC).", "Together these used 2.2 vCPU-hours."]}}